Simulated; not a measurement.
{"formula": "RuIrGaAl", "space_group": "F-43m", "property": "Mössbauer parameters", "of": {"nucleus": "99Ru"}, "method": {"name": "r²SCAN", "program": "dft", "known_error": "In our tests its isomer shifts missed 11 measured ones by 0.06 mm/s on average, of a range of 1.9."}, "notes": ["The parameters are for atoms at rest. Velocities are for the γ ray of 89.4 keV.", "The isomer shift is against Ru metal, from the density at the nucleus by a straight line that is fitted to the measured shifts of 11 sites. Four of those are complex ions, which we calculated in salts of our own choice.", "The values leave out spin–orbit coupling."], "values": {"sites": {"Ru": {"isomer_shift_mm_per_s": -0.58, "quadrupole_coupling_mm_per_s": 0}}}, "structure": {"cell": {"a": 5.989}, "sites": [["Ru", "4a", 0, 0, 0], ["Ir", "4b", 0.5, 0.5, 0.5], ["Ga", "4c", 0.25, 0.25, 0.25], ["Al", "4d", 0.75, 0.75, 0.75]], "relaxed_in": "r²SCAN", "starting_structure": "a calculated one from the Alexandria database"}, "ground_state": {"method": "r²SCAN", "program": "dft", "energy_above_hull_meV_per_atom": 9, "magnetic_order": "none"}, "notes_on_the_results": {"notes": ["By Löwdin's projections, Ru's d orbitals hold 7.62 electrons. These counts move charge from anions to cations, so they compare only between sites with like neighbours, and to about 0.03 electron."]}, "run_times": {"this_property": ["r²SCAN single point with electric field gradients, 2 runs (4 atoms): 16 s (19×19×19 k-mesh) and 22 s (26×26×26 k-mesh) on 4 vCPUs (AMD EPYC).", "r²SCAN single point (4 atoms, 16×16×16 k-mesh): 11 s on 4 vCPUs (AMD EPYC).", "Together these used 3.3 vCPU-minutes."]}}